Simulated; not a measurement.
{"formula": "ZrCo2", "space_group": "R3m", "property": "relaxed structure and ground state", "method": {"name": "B3LYP", "program": "dft", "in_general": "The crystal is relaxed with density functional theory in a plane-wave PAW code, using B3LYP, a hybrid functional that was fitted to molecules, with a fifth of exact exchange, with spin. DFT starts from a learned potential's guess (PET-MAD or PET-OMat) where that lies near the starting structure, and from the starting structure too where the guess goes far. A few collinear magnetic orders are tried wherever a moment survives, and the relaxation keeps the starting symmetry unless such an order lowers it. All this is at 0 K, for perfectly ordered crystals, without zero-point energy, spin–orbit coupling, a Hubbard U or long-range dispersion forces. Here r²SCAN relaxes each crystal first and searches its magnetic orders. B3LYP then relaxes it again on a coarser k-mesh, and its energy is corrected to the usual mesh by the change that r²SCAN shows between the two. In HSE06, where we tested it, that leaves an error of about 2 meV per atom in an insulator, and up to 20 in a metal. Where both functionals give a crystal no moments and a gap of over 0.15 eV, and r²SCAN shows that the coarser mesh displaces its structure, that is corrected in the same way.", "caveats": ["In a magnetic alloy or element, B3LYP has several states of the d orbitals, and one of lower symmetry may lie below this one. In our tests in HSE06 one did in four of eight such metals, by 0.04 to 0.21 eV per atom.", "The hcp Co that was compared keeps the crystal's symmetry. In our tests in HSE06, a state of its d orbitals with lower symmetry lay up to 0.11 eV per atom below that, though still above fcc Co."]}, "notes": ["B3LYP began from r²SCAN's result, and ran on a coarser k-mesh. Its energy is corrected to the usual mesh by the change that r²SCAN shows between the two, which in a metal leaves it uncertain by 5 to 20 meV per atom.", "The hcp Co that was compared keeps the crystal's symmetry. In our tests in HSE06, a state of its d orbitals with lower symmetry lay up to 0.11 eV per atom below that, though still above fcc Co."], "values": {"volume_Å3_per_atom": 15.53, "density_g_per_cm3": 7.45, "formation_energy_eV_per_atom": -0.163, "band_gap_eV": 0.0, "magnetic_order": "antiferromagnetic", "net_spin_moment_μB_per_formula_unit": 0.0, "largest_atomic_spin_moment_μB": 1.91}, "structure": {"cell": {"a": 4.844, "c": 13.758}, "sites": [["Zr", "3a", 0, 0, 0], ["Zr", "3a", 0, 0, 0.2254], ["Co", "3a", 0, 0, 0.6073], ["Co", "9b", 0.1684, 0.8316, 0.4425]], "relaxed_in": "B3LYP", "starting_structure": "a measured one from the Crystallography Open Database", "before_relaxation": {"space_group": "Fd-3m", "origin_choice": 2, "cell": {"a": 6.933}, "sites": [["Zr", "8a", 0.125, 0.125, 0.125], ["Co", "16d", 0.5, 0.5, 0.5]]}}, "measured": ["The calculation began from the structure of COD 1532069 (Journal of Alloys and Compounds 356, 69, 2003)."], "notes_on_the_results": {"notes": ["Relaxed ZrCo₂: space group R3m, 6 atoms in the primitive cell, 15.53 Å³ per atom, 7.45 g/cm³", "The crystal began in space group Fd-3m with 6 atoms in the primitive cell, and lost some of that symmetry.", "Neighbours: Zr1 has 12 Co (6 at 2.85, 3 at 2.91 and 3 at 3.38 Å) and 4 Zr (1 at 3.10 and 3 at 3.17 Å). Zr2 has 12 Co (3 at 2.88, 6 at 2.90 and 3 at 3.31 Å) and 4 Zr (1 at 3.10 and 3 at 3.17 Å). Co1 has 6 Co (3 at 2.67 and 3 at 2.70 Å) and 6 Zr (3 at 2.88 and 3 at 2.91 Å) [icosahedron]. Co2 has 6 Co at 2.40 to 2.70 Å and 6 Zr (4 at 2.85 to 2.90 and 2 at 3.31 to 3.38 Å) [icosahedron].", "Formation energy: −0.163 eV per atom, from hcp Zr (space group P6_3/mmc) and ferromagnetic fcc Co (space group Fm-3m; B3LYP puts this form 191 meV per atom lower than hcp Co).", "Magnetism: antiferromagnetic, with no net moment. Spins are parallel out to 2.45 Å, and opposed in all of the Co1–Co2 pairs at 2.67 Å and in none at 2.70 Å. The spins form (001) layers 2.3 Å apart, two up and two down. The moments within atomic spheres, whose radii are about 0.4 of each atom's shortest bond and so grow with it, are Zr1 0.46 and −0.42; Zr2 0.18 and −0.12; Co2 ±1.91; Co1 ±1.84 μB. r²SCAN puts a state with other moments lower, but this is the lowest that B3LYP reached. In r²SCAN itself, the best order with opposed spins lies 47 meV per Co above parallel spins.", "A second start, with a U on the open shells, didn't converge in at least one of the states that were compared. So a lower state may have been missed, which can lie 0.2 eV per atom below this one. In a magnetic alloy or element, B3LYP has several states of the d orbitals, and one of lower symmetry may lie below this one. In our tests in HSE06 one did in four of eight such metals, by 0.04 to 0.21 eV per atom.", "r²SCAN had relaxed the crystal to 13.96 Å³ per atom.", "Band gap (B3LYP): none, so it is a metal."]}, "run_times": {"this_calculation": ["r²SCAN single point, 14 runs: from 4 s (6 atoms, 7×7×7 k-mesh, light settings) to 30 s (12 atoms, 256 k-points, spin-polarised, light settings) on 4 vCPUs, summing to 2.9 min.", "r²SCAN single point, 2 runs (12 atoms, 500 k-points, spin-polarised): 24 to 33 s each on 16 vCPUs.", "r²SCAN relaxation (6 atoms, 8×8×8 k-mesh, spin-polarised, 5 steps): 13 s on 4 vCPUs (AMD EPYC).", "r²SCAN relaxation, 3 runs (spin-polarised): from 11 s (6 atoms, 432 k-points, 2 steps) to 44 s (12 atoms, 256 k-points, 8 steps) on 16 vCPUs, summing to 82 s.", "r²SCAN single point (6 atoms, 7×7×7 k-mesh, spin-polarised, light settings): 6 s on 4 vCPUs (AMD EPYC).", "B3LYP single point, 6 runs (spin-polarised): from 34 s (6 atoms, 128 k-points) to 37 min (12 atoms, 64 k-points) on 16 vCPUs, summing to 41 min.", "B3LYP single point, with its SCF unconverged, 2 runs (12 atoms, 64 k-points, spin-polarised): 65 to 92 s each on 16 vCPUs (AMD EPYC).", "B3LYP relaxation, 3 runs (spin-polarised): from 3.4 min (6 atoms, 128 k-points, 4 steps) to 94 min (12 atoms, 64 k-points, 8 steps) on 16 vCPUs, summing to 1.9 h.", "Together these used 43 vCPU-hours."]}}